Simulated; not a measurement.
{"material": "monolayer GaS on Ti(0001)", "family": "contacts to monolayer semiconductors", "design": {"channel": "GaS", "contact": "Ti", "face": null}, "system": "monolayer GaS on Ti(0001)", "channel": "GaS", "contact": "Ti", "contact_structure": "hcp", "contact_face": "(0001)", "method": "One unstrained sheet on a slab of the contact, relaxed in r²SCAN+rVV10 by our DFT code, with 0.1 eV of Gaussian smearing, from a structure that the learned potential PET-MAD had chosen and relaxed. The free sheet's HSE06 band edges, with spin–orbit shifts from r²SCAN in VASP, are placed by the electrostatic potential at the sheet's innermost atoms. The values are the cells' weighted mean.", "check_against_measurements": {"summary": "Against published spectra of 18 monolayers on clean conductors (such as those of Bruix et al.), hole barriers were 0.20 eV off (root mean square, and 0.64 at worst), and the change from one channel to another 0.13 eV off, while three monolayer transistors' electron barriers (Xing et al. and Liu et al.) were 0.16 to 0.63 eV under the calculated ones. The change from one contact to another is much less sure: in those spectra it was 0.23 eV off, no better than predicting no change (0.20), and in devices, mostly of thicker flakes that were calculated as one sheet, it was 0.34 eV off against 0.42, a gain that rests on one laboratory's series, with only 5 of 14 large calculated changes measured at half their size or more. One more measured contact gave no result, as its relaxation didn't settle. A later comparison, with one spectrum each of MoSSe, WSSe, PtTe₂, phosphorene, arsenene and PbI₂ (such as that of Sakano et al.), was worse: their hole barriers were 0.38 eV off (0.73 for phosphorene), and a change of channel 0.41 eV, against 0.73 for predicting none. Beyond those, only the dichalcogenides of Mo and W, PtSe₂, InSe and GaSe were compared. The other properties, the metallic compounds and most of the other contacts weren't.", "properties": {"electron barrier": {"bar": "missed, with an error of 0.23 eV in a change of contact in spectra, against 0.20 for predicting no change, though it met the bar in devices and, over all the spectra, for a change of channel", "least_change_taken_as_resolved": "0.45 eV"}, "hole barrier": {"bar": "missed, with an error of 0.23 eV in a change of contact in spectra, against 0.20 for predicting no change, though it met the bar in devices and, over all the spectra, for a change of channel", "least_change_taken_as_resolved": "0.45 eV"}}, "failed": {"a barrier's change between two contacts, against spectra": "an error in a change of 0.23 eV, against a bar of 0.40 and 0.20 for predicting no change, though it beat that against devices"}}, "limits": "This is an ideal, clean and static contact to an undoped sheet, unlike a metal that is evaporated straight onto one. The free sheet's edges are moved rigidly, which leaves out the contact's screening of the gap and the mixing of their states. Barriers read from transistors can be far lower. Only pure Fe, Co and Ni have spin, and no charge density wave is looked for, though a contact's free top layer can relax into one. The sheet can shift one thin slab's work function by up to about 0.3 eV.", "caution": "Some of these results are doubtful; see the notes after them.", "definitions": "The electron barrier is the sheet's conduction edge less the Fermi level, and the hole barrier the Fermi level less its valence edge. The spacing is between the two facing planes of atoms. The work of separation parts the two without letting either relax.", "free_sheet": {"structure": "GaSe type", "lattice_A": [3.576, 3.576], "ionisation_energy_eV": 6.808, "electron_affinity_eV": 3.534}, "values": {"electron_barrier_eV": 1.733, "hole_barrier_eV": 1.541, "work_function_of_slab_underside_eV": 4.543, "vacuum_level_change_on_adding_sheet_eV": 0.71, "rigid_work_of_separation_J_per_m2": 6.828, "spacing_between_outer_planes_A": 1.699}, "cells": [{"contact_thickness": "4 planes", "contact_strains": [0.0162, 0.0162], "area_A2": 99.67, "weight": 0.5, "values": {"electron_barrier_eV": 1.835, "hole_barrier_eV": 1.439, "work_function_of_slab_underside_eV": 4.536, "vacuum_level_change_on_adding_sheet_eV": 0.839, "rigid_work_of_separation_J_per_m2": 6.837, "spacing_between_outer_planes_A": 1.7}, "largest_force_eV_per_A": 0.026, "structure_from_learned_potential": {"cell_A": [[10.728, 0.0, 0.0], [-5.364, 9.291, 0.0], [0.0, 0.0, 28.316]], "symbols": ["Ga", "Ga", "S", "S", "Ga", "Ga", "S", "S", "Ga", "Ga", "S", "S", "Ga", "Ga", "S", "S", "Ga", "Ga", "S", "S", "Ga", "Ga", "S", "S", "Ga", "Ga", "S", "S", "Ga", "Ga", "S", "S", "Ga", "Ga", "S", "S", "Ti", "Ti", "Ti", "Ti", "Ti", "Ti", "Ti", "Ti", "Ti", "Ti", "Ti", "Ti", "Ti", "Ti", "Ti", "Ti", "Ti", "Ti", "Ti", "Ti", "Ti", "Ti", "Ti", "Ti", "Ti", "Ti", "Ti", "Ti", "Ti", "Ti", "Ti", "Ti", "Ti", "Ti", "Ti", "Ti", "Ti", "Ti", "Ti", "Ti", "Ti", "Ti", "Ti", "Ti", "Ti", "Ti", "Ti", "Ti", "Ti", "Ti", "Ti", "Ti"], "positions_A": [[-0.861, 0.328, 19.907], [-1.471, -0.498, 17.655], [-0.818, 2.318, 21.123], [-1.375, 0.398, 15.464], [-2.469, 3.349, 19.823], [-1.32, 3.466, 17.634], [-2.638, 5.423, 20.894], [-0.912, 6.456, 15.479], [-4.476, 6.434, 19.918], [-5.52, 6.502, 17.702], [-4.365, 8.573, 20.861], [-3.489, 9.193, 15.667], [2.79, 0.39, 19.851], [2.403, 1.354, 17.521], [2.809, 2.3, 21.235], [4.423, 2.532, 15.751], [1.036, 3.431, 20.224], [1.159, 3.597, 17.733], [0.905, 5.499, 21.316], [1.521, 3.894, 15.269], [-0.782, 6.478, 19.98], [0.027, 6.08, 17.657], [-0.894, 8.562, 21.0], [0.788, 9.132, 15.478], [6.314, 0.164, 19.915], [6.685, -0.739, 17.685], [6.384, 2.335, 20.732], [8.259, 3.519, 15.588], [4.462, 3.42, 20.021], [3.862, 4.007, 17.686], [4.603, 5.418, 21.259], [6.086, 6.069, 15.58], [2.765, 6.437, 20.26], [2.636, 6.304, 17.731], [2.756, 8.591, 21.142], [2.905, 6.651, 15.284], [0.184, -0.08, 13.805], [3.062, 0.871, 13.878], [0.734, 2.719, 13.538], [-1.357, 4.864, 13.795], [-3.069, 7.191, 14.178], [5.822, 1.573, 13.912], [3.598, 3.714, 13.866], [1.444, 5.732, 13.755], [-0.393, 7.978, 13.742], [8.704, 2.037, 13.808], [6.672, 4.368, 13.959], [4.612, 6.418, 13.723], [2.51, 8.554, 13.874], [-0.413, 1.668, 11.549], [2.476, 2.382, 11.549], [0.413, 4.526, 11.549], [-1.65, 6.67, 11.549], [-3.714, 8.814, 11.549], [5.364, 3.097, 11.549], [3.301, 5.241, 11.549], [1.238, 7.385, 11.549], [4.539, 0.238, 11.549], [8.252, 3.812, 11.549], [6.189, 5.956, 11.549], [4.126, 8.099, 11.549], [7.427, 0.953, 11.549], [0.0, 0.0, 9.157], [2.888, 0.715, 9.157], [0.825, 2.859, 9.157], [-1.238, 5.003, 9.157], [-3.301, 7.147, 9.157], [5.776, 1.429, 9.157], [3.714, 3.573, 9.157], [1.65, 5.717, 9.157], [-0.413, 7.861, 9.157], [8.665, 2.144, 9.157], [6.602, 4.288, 9.157], [4.539, 6.432, 9.157], [2.476, 8.576, 9.157], [-0.413, 1.668, 7.0], [2.476, 2.382, 7.0], [0.413, 4.526, 7.0], [-1.65, 6.67, 7.0], [-3.714, 8.814, 7.0], [5.364, 3.097, 7.0], [3.301, 5.241, 7.0], [1.238, 7.385, 7.0], [4.539, 0.238, 7.0], [8.252, 3.812, 7.0], [6.189, 5.956, 7.0], [4.126, 8.099, 7.0], [7.427, 0.953, 7.0]]}, "structure_after_dft": {"cell_A": [[10.728, 0.0, 0.0], [-5.364, 9.291, 0.0], [0.0, 0.0, 28.316]], "symbols": ["Ga", "Ga", "S", "S", "Ga", "Ga", "S", "S", "Ga", "Ga", "S", "S", "Ga", "Ga", "S", "S", "Ga", "Ga", "S", "S", "Ga", "Ga", "S", "S", "Ga", "Ga", "S", "S", "Ga", "Ga", "S", "S", "Ga", "Ga", "S", "S", "Ti", "Ti", "Ti", "Ti", "Ti", "Ti", "Ti", "Ti", "Ti", "Ti", "Ti", "Ti", "Ti", "Ti", "Ti", "Ti", "Ti", "Ti", "Ti", "Ti", "Ti", "Ti", "Ti", "Ti", "Ti", "Ti", "Ti", "Ti", "Ti", "Ti", "Ti", "Ti", "Ti", "Ti", "Ti", "Ti", "Ti", "Ti", "Ti", "Ti", "Ti", "Ti", "Ti", "Ti", "Ti", "Ti", "Ti", "Ti", "Ti", "Ti", "Ti", "Ti"], "positions_A": [[-0.911, 0.259, 19.919], [-1.437, -0.607, 17.657], [-0.844, 2.275, 21.082], [-1.381, 0.507, 15.502], [-2.464, 3.349, 19.775], [-1.268, 3.736, 17.639], [-2.689, 5.356, 20.95], [-0.976, 6.506, 15.478], [-4.503, 6.359, 19.909], [-5.471, 6.487, 17.662], [-4.46, 8.473, 20.935], [-3.469, 9.335, 15.617], [2.63, 0.321, 19.892], [2.24, 1.391, 17.647], [2.798, 2.252, 21.247], [4.946, 3.052, 15.585], [1.026, 3.41, 20.26], [1.282, 3.736, 17.799], [0.839, 5.465, 21.37], [1.681, 3.87, 15.265], [-0.856, 6.382, 20.008], [-0.035, 6.233, 17.66], [-0.964, 8.514, 20.922], [0.713, 9.208, 15.496], [6.266, 0.116, 19.861], [6.737, -0.787, 17.67], [6.388, 2.284, 20.654], [8.402, 3.642, 15.525], [4.439, 3.356, 20.027], [4.073, 3.975, 17.678], [4.56, 5.353, 21.246], [6.133, 6.18, 15.506], [2.698, 6.415, 20.312], [2.609, 6.164, 17.843], [2.682, 8.57, 21.165], [2.888, 6.71, 15.302], [0.121, -0.077, 13.805], [2.974, 0.788, 13.706], [0.698, 2.755, 13.59], [-1.343, 4.946, 13.74], [-3.123, 7.217, 13.92], [5.785, 1.546, 13.811], [3.594, 3.65, 13.755], [1.522, 5.709, 13.719], [-0.36, 7.961, 13.744], [8.648, 2.073, 13.792], [6.551, 4.312, 13.912], [4.566, 6.433, 13.724], [2.498, 8.58, 13.858], [-0.413, 1.668, 11.55], [2.476, 2.382, 11.55], [0.413, 4.526, 11.55], [-1.65, 6.67, 11.55], [-3.714, 8.814, 11.55], [5.364, 3.097, 11.55], [3.301, 5.241, 11.55], [1.238, 7.385, 11.55], [4.539, 0.238, 11.55], [8.252, 3.812, 11.55], [6.189, 5.956, 11.55], [4.126, 8.099, 11.55], [7.427, 0.953, 11.55], [0.0, 0.0, 9.169], [2.888, 0.715, 9.169], [0.825, 2.859, 9.169], [-1.238, 5.003, 9.169], [-3.301, 7.147, 9.169], [5.776, 1.429, 9.169], [3.714, 3.573, 9.169], [1.65, 5.717, 9.169], [-0.413, 7.861, 9.169], [8.665, 2.144, 9.169], [6.602, 4.288, 9.169], [4.539, 6.432, 9.169], [2.476, 8.576, 9.169], [-0.413, 1.668, 7.043], [2.476, 2.382, 7.043], [0.413, 4.526, 7.043], [-1.65, 6.67, 7.043], [-3.714, 8.814, 7.043], [5.364, 3.097, 7.043], [3.301, 5.241, 7.043], [1.238, 7.385, 7.043], [4.539, 0.238, 7.043], [8.252, 3.812, 7.043], [6.189, 5.956, 7.043], [4.126, 8.099, 7.043], [7.427, 0.953, 7.043]]}}, {"contact_thickness": "5 planes", "contact_strains": [0.0162, 0.0162], "area_A2": 99.67, "weight": 0.5, "values": {"electron_barrier_eV": 1.631, "hole_barrier_eV": 1.643, "work_function_of_slab_underside_eV": 4.549, "vacuum_level_change_on_adding_sheet_eV": 0.582, "rigid_work_of_separation_J_per_m2": 6.819, "spacing_between_outer_planes_A": 1.699}, "largest_force_eV_per_A": 0.056, "structure_from_learned_potential": {"cell_A": [[10.728, 0.0, 0.0], [-5.364, 9.291, 0.0], [0.0, 0.0, 30.545]], "symbols": ["Ga", "Ga", "S", "S", "Ga", "Ga", "S", "S", "Ga", "Ga", "S", "S", "Ga", "Ga", "S", "S", "Ga", "Ga", "S", "S", "Ga", "Ga", "S", "S", "Ga", "Ga", "S", "S", "Ga", "Ga", "S", "S", "Ga", "Ga", "S", "S", "Ti", "Ti", "Ti", "Ti", "Ti", "Ti", "Ti", "Ti", "Ti", "Ti", "Ti", "Ti", "Ti", "Ti", "Ti", "Ti", "Ti", "Ti", "Ti", "Ti", "Ti", "Ti", "Ti", "Ti", "Ti", "Ti", "Ti", "Ti", "Ti", "Ti", "Ti", "Ti", "Ti", "Ti", "Ti", "Ti", "Ti", "Ti", "Ti", "Ti", "Ti", "Ti", "Ti", "Ti", "Ti", "Ti", "Ti", "Ti", "Ti", "Ti", "Ti", "Ti", "Ti", "Ti", "Ti", "Ti", "Ti", "Ti", "Ti", "Ti", "Ti", "Ti", "Ti", "Ti", "Ti"], "positions_A": [[4.941, 5.541, 22.537], [5.217, 5.266, 20.041], [4.896, 7.692, 23.362], [5.054, 5.126, 17.636], [3.093, 8.628, 22.109], [3.923, 8.008, 19.829], [3.172, 10.679, 23.24], [3.756, 9.697, 17.976], [1.333, 11.785, 22.408], [1.401, 12.378, 19.966], [1.461, 13.858, 23.518], [1.526, 11.991, 17.634], [8.523, 5.589, 22.244], [7.75, 5.603, 19.936], [8.562, 7.672, 23.287], [8.398, 5.947, 17.716], [6.721, 8.596, 22.177], [6.4, 7.776, 19.915], [6.664, 10.708, 23.12], [6.899, 8.771, 17.894], [4.893, 11.657, 21.951], [3.85, 11.687, 19.658], [4.986, 13.751, 23.06], [4.913, 12.753, 17.803], [12.181, 5.596, 22.213], [13.363, 5.388, 20.042], [12.02, 7.669, 23.233], [13.117, 6.775, 17.921], [10.274, 8.812, 22.187], [10.487, 10.162, 20.081], [10.276, 10.771, 23.515], [10.607, 9.271, 17.809], [8.535, 11.824, 22.361], [9.059, 12.288, 19.973], [8.456, 13.848, 23.545], [8.131, 11.844, 17.868], [-0.008, 0.051, 16.161], [3.058, 0.63, 16.409], [1.009, 2.735, 16.133], [-1.136, 4.892, 16.025], [-3.317, 7.283, 16.071], [5.769, 1.476, 16.013], [3.848, 3.631, 16.097], [1.599, 5.603, 16.047], [-0.548, 7.638, 16.168], [8.725, 2.157, 16.209], [6.717, 4.464, 16.129], [4.333, 6.623, 16.09], [2.256, 8.656, 16.315], [-0.413, 1.668, 13.857], [2.476, 2.382, 13.857], [0.413, 4.526, 13.857], [-1.65, 6.67, 13.857], [-3.714, 8.814, 13.857], [5.364, 3.097, 13.857], [3.301, 5.241, 13.857], [1.238, 7.385, 13.857], [4.539, 0.238, 13.857], [8.252, 3.812, 13.857], [6.189, 5.956, 13.857], [4.126, 8.099, 13.857], [7.427, 0.953, 13.857], [0.0, 0.0, 11.534], [2.888, 0.715, 11.534], [0.825, 2.859, 11.534], [-1.238, 5.003, 11.534], [-3.301, 7.147, 11.534], [5.776, 1.429, 11.534], [3.714, 3.573, 11.534], [1.65, 5.717, 11.534], [-0.413, 7.861, 11.534], [8.665, 2.144, 11.534], [6.602, 4.288, 11.534], [4.539, 6.432, 11.534], [2.476, 8.576, 11.534], [-0.413, 1.668, 9.157], [2.476, 2.382, 9.157], [0.413, 4.526, 9.157], [-1.65, 6.67, 9.157], [-3.714, 8.814, 9.157], [5.364, 3.097, 9.157], [3.301, 5.241, 9.157], [1.238, 7.385, 9.157], [4.539, 0.238, 9.157], [8.252, 3.812, 9.157], [6.189, 5.956, 9.157], [4.126, 8.099, 9.157], [7.427, 0.953, 9.157], [0.0, 0.0, 7.0], [2.888, 0.715, 7.0], [0.825, 2.859, 7.0], [-1.238, 5.003, 7.0], [-3.301, 7.147, 7.0], [5.776, 1.429, 7.0], [3.714, 3.573, 7.0], [1.65, 5.717, 7.0], [-0.413, 7.861, 7.0], [8.665, 2.144, 7.0], [6.602, 4.288, 7.0], [4.539, 6.432, 7.0], [2.476, 8.576, 7.0]]}, "structure_after_dft": {"cell_A": [[10.728, 0.0, 0.0], [-5.364, 9.291, 0.0], [0.0, 0.0, 30.545]], "symbols": ["Ga", "Ga", "S", "S", "Ga", "Ga", "S", "S", "Ga", "Ga", "S", "S", "Ga", "Ga", "S", "S", "Ga", "Ga", "S", "S", "Ga", "Ga", "S", "S", "Ga", "Ga", "S", "S", "Ga", "Ga", "S", "S", "Ga", "Ga", "S", "S", "Ti", "Ti", "Ti", "Ti", "Ti", "Ti", "Ti", "Ti", "Ti", "Ti", "Ti", "Ti", "Ti", "Ti", "Ti", "Ti", "Ti", "Ti", "Ti", "Ti", "Ti", "Ti", "Ti", "Ti", "Ti", "Ti", "Ti", "Ti", "Ti", "Ti", "Ti", "Ti", "Ti", "Ti", "Ti", "Ti", "Ti", "Ti", "Ti", "Ti", "Ti", "Ti", "Ti", "Ti", "Ti", "Ti", "Ti", "Ti", "Ti", "Ti", "Ti", "Ti", "Ti", "Ti", "Ti", "Ti", "Ti", "Ti", "Ti", "Ti", "Ti", "Ti", "Ti", "Ti", "Ti"], "positions_A": [[4.835, 5.869, 22.551], [4.959, 5.585, 20.101], [4.873, 8.002, 23.438], [4.815, 5.174, 17.569], [3.138, 8.964, 22.127], [3.763, 8.166, 19.863], [3.083, 10.994, 23.289], [3.591, 9.36, 17.789], [1.232, 12.079, 22.452], [0.94, 12.554, 20.012], [1.364, 14.156, 23.517], [1.464, 11.964, 17.713], [8.461, 5.861, 22.265], [7.592, 5.666, 19.953], [8.51, 7.963, 23.245], [8.194, 5.882, 17.69], [6.659, 8.838, 22.133], [6.249, 7.947, 19.916], [6.573, 10.994, 23.014], [6.798, 8.756, 17.781], [4.759, 12.083, 22.07], [3.659, 12.659, 19.927], [4.91, 14.118, 23.234], [4.704, 12.621, 17.795], [12.046, 5.861, 22.156], [13.009, 6.089, 19.894], [11.992, 7.992, 23.142], [11.882, 6.759, 17.834], [10.217, 9.118, 22.172], [10.118, 10.384, 20.03], [10.158, 11.068, 23.51], [10.069, 9.489, 17.834], [8.449, 12.143, 22.33], [8.808, 12.715, 19.946], [8.335, 14.148, 23.517], [7.933, 12.048, 17.816], [-0.064, 0.044, 16.057], [2.935, 0.761, 16.195], [0.897, 2.806, 16.076], [-1.141, 4.937, 16.052], [-3.295, 7.288, 15.994], [5.745, 1.412, 16.056], [3.829, 3.61, 16.024], [1.764, 5.613, 15.944], [-0.43, 7.784, 16.133], [8.646, 2.111, 16.196], [6.674, 4.423, 16.118], [4.532, 6.594, 15.864], [2.33, 8.439, 16.062], [-0.413, 1.668, 13.808], [2.476, 2.382, 13.808], [0.413, 4.526, 13.808], [-1.65, 6.67, 13.808], [-3.714, 8.814, 13.808], [5.364, 3.097, 13.808], [3.301, 5.241, 13.808], [1.238, 7.385, 13.808], [4.539, 0.238, 13.808], [8.252, 3.812, 13.808], [6.189, 5.956, 13.808], [4.126, 8.099, 13.808], [7.427, 0.953, 13.808], [0.0, 0.0, 11.534], [2.888, 0.715, 11.534], [0.825, 2.859, 11.534], [-1.238, 5.003, 11.534], [-3.301, 7.147, 11.534], [5.776, 1.429, 11.534], [3.714, 3.573, 11.534], [1.65, 5.717, 11.534], [-0.413, 7.861, 11.534], [8.665, 2.144, 11.534], [6.602, 4.288, 11.534], [4.539, 6.432, 11.534], [2.476, 8.576, 11.534], [-0.413, 1.668, 9.177], [2.476, 2.382, 9.177], [0.413, 4.526, 9.177], [-1.65, 6.67, 9.177], [-3.714, 8.814, 9.177], [5.364, 3.097, 9.177], [3.301, 5.241, 9.177], [1.238, 7.385, 9.177], [4.539, 0.238, 9.177], [8.252, 3.812, 9.177], [6.189, 5.956, 9.177], [4.126, 8.099, 9.177], [7.427, 0.953, 9.177], [0.0, 0.0, 7.05], [2.888, 0.715, 7.05], [0.825, 2.859, 7.05], [-1.238, 5.003, 7.05], [-3.301, 7.147, 7.05], [5.776, 1.429, 7.05], [3.714, 3.573, 7.05], [1.65, 5.717, 7.05], [-0.413, 7.861, 7.05], [8.665, 2.144, 7.05], [6.602, 4.288, 7.05], [4.539, 6.432, 7.05], [2.476, 8.576, 7.05]]}}], "notes_on_the_results": {"notes": ["a bond in the sheet has changed by over 10%, so the barriers only say where the free sheet's edges would lie"]}, "run_times": ["starting structure from the learned potential PET-MAD, 2 runs (88 to 101 atoms): 118 to 123 s each on 16 vCPUs (AMD EPYC).", "r²SCAN+rVV10 relaxation in our DFT code (88 atoms): 2,997 s on 16 vCPUs (Intel Xeon).", "r²SCAN+rVV10 single point in our DFT code, 2 runs (88 to 101 atoms): 233 to 359 s each on 60 vCPUs (AMD EPYC, Intel Xeon).", "r²SCAN+rVV10 single points on the whole and its two parts in our DFT code (88 atoms): 541 s on 16 vCPUs (Intel Xeon).", "r²SCAN+rVV10 relaxation in our DFT code (101 atoms): 3,473 s on 60 vCPUs (Intel Xeon).", "r²SCAN+rVV10 single points on the whole and its two parts in our DFT code (101 atoms): 335 s on 60 vCPUs (Intel Xeon)."]}